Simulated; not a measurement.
{"formula": "Dy2Ti2O7", "space_group": "Fd-3m", "property": "infrared spectrum", "method": {"name": "r²SCAN, from the harmonic vibrations at Γ and the Born charges", "program": "our DFT code", "known_error": "In our tests of r²SCAN on 200 measured infrared and Raman lines of 41 crystals, half of the frequencies were within 1.6% and nine in ten within 7%, soft ones worst, but no intensity was compared with a measurement; none of those tests used our PAW files with 4f in the core."}, "notes": ["By symmetry, the optical modes are A1g + Eg + 4T2g, seen in Raman spectra alone; 7T1u, seen in infrared spectra alone; and 3A2u + 3Eu + 2T1g + 4T2u, seen in neither.", "Only a few kinds of bond are examined in naming a mode's motion, so it may also stretch others.", "The lines are at their harmonic, transverse frequencies. Stability away from Γ wasn't calculated. Intensities are areas, averaged over directions and for a mole of the formula as it's written. A relative one has the largest as 100, and is null where symmetry forbids the line. Only the main shares of the kinetic energy are given.", "The remaining notes are on the crystal's structure and ground state.", "A real form can lie above another if it is made at high pressure or temperature. DFT can also misrank two forms, as r²SCAN puts rutile above anatase, and hcp Co above bcc.", "Dy is calculated as trivalent, with its 4f electrons held in the core, so their moment and levels are left out. Its PAW file is pslibrary's, regenerated with an added f projector that was set by agreement with VASP.", "The gap in r²SCAN is usually too narrow, but the 4f levels that are left out, above all Pr's and Tb's, can really lie inside a wide gap, and make the real one narrower still."], "caution": "Some of these results are doubtful; see the notes after them.", "values": {"infrared_active_lines": 7, "strongest_line_cm-1": 164, "its_intensity_km_per_mol": 4631, "total_intensity_km_per_mol": 18943, "highest_polar_longitudinal_frequency_cm-1": 723, "lines": [{"frequency_cm-1": 18, "symmetry": "T2u", "relative_intensity": null, "raman_active": false, "kinetic_energy": "Dy 86%"}, {"frequency_cm-1": 54, "symmetry": "T2u", "relative_intensity": null, "raman_active": false, "kinetic_energy": "Ti 86%"}, {"frequency_cm-1": 59, "symmetry": "T1u", "relative_intensity": 77, "raman_active": false, "kinetic_energy": "Ti 84%"}, {"frequency_cm-1": 68, "symmetry": "Eu", "relative_intensity": null, "raman_active": false, "kinetic_energy": "Dy 96%"}, {"frequency_cm-1": 101, "symmetry": "T1u", "relative_intensity": 96, "raman_active": false, "kinetic_energy": "Dy 69%, O 30%"}, {"frequency_cm-1": 164, "symmetry": "T1u", "relative_intensity": 100, "raman_active": false, "kinetic_energy": "O 59%, Dy 36%"}, {"frequency_cm-1": 182, "symmetry": "Eu", "relative_intensity": null, "raman_active": false, "kinetic_energy": "O 79%, Ti 21%"}, {"frequency_cm-1": 240, "symmetry": "T1u", "relative_intensity": 23, "raman_active": false, "kinetic_energy": "O 90%"}, {"frequency_cm-1": 247, "symmetry": "A2u", "relative_intensity": null, "raman_active": false, "kinetic_energy": "Dy 81%, O 16%"}, {"frequency_cm-1": 270, "symmetry": "T1g", "relative_intensity": null, "raman_active": false, "kinetic_energy": "O 100%"}, {"frequency_cm-1": 296, "symmetry": "T2u", "relative_intensity": null, "raman_active": false, "kinetic_energy": "O 100%"}, {"frequency_cm-1": 313, "symmetry": "T2g", "relative_intensity": null, "raman_active": true, "kinetic_energy": "O 100%"}, {"frequency_cm-1": 332, "symmetry": "Eg", "relative_intensity": null, "raman_active": true, "kinetic_energy": "O 100%"}, {"frequency_cm-1": 362, "symmetry": "A2u", "relative_intensity": null, "raman_active": false, "kinetic_energy": "O 57%, Ti 25%, Dy 18%"}, {"frequency_cm-1": 365, "symmetry": "T1u", "relative_intensity": 99, "raman_active": false, "kinetic_energy": "Ti 63%, O 35%", "motion": "stretches Ti–O"}, {"frequency_cm-1": 414, "symmetry": "A2u", "relative_intensity": null, "raman_active": false, "kinetic_energy": "Ti 73%, O 27%"}, {"frequency_cm-1": 439, "symmetry": "T1u", "relative_intensity": 7, "raman_active": false, "kinetic_energy": "O 92%"}, {"frequency_cm-1": 453, "symmetry": "T2g", "relative_intensity": null, "raman_active": true, "kinetic_energy": "O 100%"}, {"frequency_cm-1": 477, "symmetry": "Eu", "relative_intensity": null, "raman_active": false, "kinetic_energy": "Ti 76%, O 20%", "motion": "stretches Ti–O"}, {"frequency_cm-1": 511, "symmetry": "A1g", "relative_intensity": null, "raman_active": true, "kinetic_energy": "O 100%"}, {"frequency_cm-1": 540, "symmetry": "T1u", "relative_intensity": 7, "raman_active": false, "kinetic_energy": "O 72%, Ti 27%", "motion": "stretches Ti–O"}, {"frequency_cm-1": 547, "symmetry": "T1g", "relative_intensity": null, "raman_active": false, "kinetic_energy": "O 100%", "motion": "stretches Ti–O"}, {"frequency_cm-1": 585, "symmetry": "T2u", "relative_intensity": null, "raman_active": false, "kinetic_energy": "O 100%", "motion": "stretches Ti–O"}, {"frequency_cm-1": 587, "symmetry": "T2g", "relative_intensity": null, "raman_active": true, "kinetic_energy": "O 100%"}, {"frequency_cm-1": 786, "symmetry": "T2g", "relative_intensity": null, "raman_active": true, "kinetic_energy": "O 100%", "motion": "stretches Ti–O"}]}, "structure": {"origin_choice": 2, "cell": {"a": 10.085}, "sites": [["Dy", "16c", 0, 0, 0], ["Ti", "16d", 0.5, 0.5, 0.5], ["O", "8a", 0.125, 0.125, 0.125], ["O", "48f", 0.4199, 0.125, 0.125]], "relaxed_in": "r²SCAN", "starting_structure": "a calculated one from the Materials Project"}, "ground_state": {"method": "r²SCAN", "program": "our DFT code", "energy_above_hull_meV_per_atom": 14, "magnetic_order_without_4f_moments": "none"}, "notes_on_the_results": {"notes": ["The second strongest line, at 365 cm⁻¹, is 99% as strong as the strongest, so a small error could make them change places.", "The Born charges, as means over directions and each element's atoms, are 3.98 for Dy, 6.49 for Ti and −2.99 for O. A line's dipole needn't follow from the mean Born charges, since their principal values run from −4.80 to −1.86 for O. A flat surface's strongest phonon polariton, at which the permittivity is −1, lies at 674 cm⁻¹, and most of its motion is that of lines of higher frequency than the one at 164 cm⁻¹.", "The lowest vibration at Γ, at 18 cm⁻¹, is too near zero to tell whether the crystal would distort.", "The remaining notes are on the crystal's structure and ground state.", "The crystal lies 14 meV per atom above another structure of this formula, one from the Materials Project in space group P2_1."]}, "run_times": {"this_property": ["Our DFT code, r²SCAN DFPT Γ-point phonons, permittivity and Born charges with their ground state (22 atoms, 4×4×4 k-mesh, 6×6×6 k-mesh for the field's response in a reduced basis): 7.1 min on 16 vCPUs (AMD EPYC)."]}}